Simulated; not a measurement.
{"formula": "Ca3ZnO4", "space_group": "Pmn2_1", "property": "electric field gradients and quadrupole couplings", "method": {"name": "r²SCAN", "program": "dft", "known_error": "In our tests on 74 crystals, 83 quadrupole couplings of various elements lay typically 10% from the measured ones, and within 25% four times in five, though small ones can be far off."}, "notes": ["The gradients are for atoms at rest. Vzz is the tensor's principal value of largest size. A coupling is the size of eQVzz/h, for the isotope's tabulated quadrupole moment Q (Stone, IAEA, INDC(NDS)-0833, 2021). A site's number counts its element's sites in the structure's order.", "The remaining notes are on the crystal's structure and ground state.", "The gap in r²SCAN is typically 20 to 30% too narrow, by our tests."], "caution": "Some of these results are doubtful; see the notes after them.", "values": {"sites": {"Ca1": {"Vzz_1e21_V_per_m2": 1.05, "asymmetry": 0.97, "isotope": "43Ca", "quadrupole_coupling_size_MHz": 1.04, "highest_NQR_line_MHz": 0.2}, "Ca2": {"Vzz_1e21_V_per_m2": -0.91, "asymmetry": 0.48, "isotope": "43Ca", "quadrupole_coupling_size_MHz": 0.893, "highest_NQR_line_MHz": 0.187}, "Zn": {"Vzz_1e21_V_per_m2": 2.84, "asymmetry": 0.34, "Vzz_axis": "along c (towards a neighbouring O)", "isotope": "67Zn", "quadrupole_coupling_size_MHz": 8.38, "highest_NQR_line_MHz": 2.46}, "O1": {"Vzz_1e21_V_per_m2": 4.89, "asymmetry": 0.04, "isotope": "17O", "quadrupole_coupling_size_MHz": 3.03, "highest_NQR_line_MHz": 0.908}, "O2": {"Vzz_1e21_V_per_m2": 4.62, "asymmetry": 0.19, "isotope": "17O", "quadrupole_coupling_size_MHz": 2.86, "highest_NQR_line_MHz": 0.851}, "O3": {"Vzz_1e21_V_per_m2": 5.14, "asymmetry": 0.1, "isotope": "17O", "quadrupole_coupling_size_MHz": 3.18, "highest_NQR_line_MHz": 0.952}}}, "structure": {"cell": {"a": 7.629, "b": 6.614, "c": 4.788}, "sites": [["Ca", "2a", 0, 0.145, 0], ["Ca", "4b", 0.2483, 0.3285, 0.5002], ["Zn", "2a", 0, 0.8238, 0.4704], ["O", "2a", 0, 0.1318, 0.5076], ["O", "2a", 0, 0.819, 0.0384], ["O", "4b", 0.2354, 0.6782, 0.5083]], "relaxed_in": "r²SCAN", "starting_structure": "a calculated one from the Alexandria database"}, "ground_state": {"method": "r²SCAN", "program": "dft", "energy_above_hull_meV_per_atom": 122, "magnetic_order": "none"}, "notes_on_the_results": {"notes": ["Where the asymmetry is near 1, Vzz's sign and axis say little.", "The remaining notes are on the crystal's structure and ground state.", "Another structure of this formula, one built by analogy with a form of Ca₃CdO₄, in space group Cmmm, lies 36 meV per atom below the crystal."]}, "run_times": {"this_property": ["r²SCAN single point with electric field gradients (16 atoms, 160 k-points): 23 s on 4 vCPUs (AMD EPYC)."]}}